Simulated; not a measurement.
{"formula": "SnSb2Te4", "space_group": "R-3m", "property": "point defect", "of": {"defect": "Te vacancy", "site": ["Te", "6c", 0, 0, 0.1317]}, "method": {"name": "HSE06 supercell at one k-point, with the atoms held where r²SCAN+rVV10 left them after a search in PBEsol, and corrected for its size", "program": "VASP 6.6.1, with our DFT code for the band gap and the permittivities, and pydefect 0.10.1 for the correction", "known_error": "Seven anion vacancies' levels were 0.5 eV from measured ones on average."}, "notes": ["The remaining notes are on the crystal's structure and ground state.", "Without spin–orbit coupling, a narrow gap in r²SCAN+rVV10 of a compound of Sb, Te, Hg or Tl can be too wide as well as too narrow.", "With spin–orbit coupling a gap in r²SCAN+rVV10 is usually too narrow, so it needn't be nearer the real one than the gap without."], "caution": "Some of these results are doubtful; see the notes after them.", "structure": {"cell": {"a": 4.337, "c": 41.917}, "sites": [["Sn", "3a", 0, 0, 0], ["Sb", "6c", 0, 0, 0.4254], ["Te", "6c", 0, 0, 0.1317], ["Te", "6c", 0, 0, 0.2884]], "relaxed_in": "r²SCAN+rVV10", "starting_structure": "a calculated one from the Materials Project"}, "values": {"host_band_gap_eV": 0.46}, "ground_state": {"method": "r²SCAN+rVV10", "program": "our DFT code", "energy_above_hull_meV_per_atom": 1, "magnetic_order": "none"}, "notes_on_the_results": {"notes": ["Charges from +2 to 0 were calculated, in a supercell of 49 atoms whose images lie 11.5 Å apart. There, at one mean-value k-point, away from Γ, VASP relaxed eight defect structures with PBEsol, and then, with r²SCAN+rVV10, the best at each charge that the defect held. A relaxation stops, often at its first step in the second functional, once it is predicted to gain under 4 meV more in the first or 8 meV in the second, and that gain is counted. One that runs out of steps may have up to 50 meV left. The size correction (after Kumagai and Oba) uses a static permittivity of 43 to over 200 by axis, from our DFT code's perturbation theory with r²SCAN. That functional gives this crystal a direct gap of only 0.37 eV, so the permittivity is a rough one, from a coarse k-mesh that avoids the points of high symmetry. Of two sites it is on the one that is lowest at a charge of +2, by 0.29 eV in PBEsol. Its other charges were started only there, and on another site its levels may differ.", "VASP then ran HSE06 on three of the defect's structures and on the perfect cell, with the atoms held. Those are the states that were stable in r²SCAN or might become so, and the hybrid hasn't tested any other charge. The valence-band top is the perfect cell's highest level, moved by r²SCAN's step from its k-point to the true top, and the gap of 0.5 eV is HSE06's by our DFT code. Spin–orbit coupling is left out, and may narrow that gap by up to a few tenths of an eV.", "As the Fermi level rises through the gap, the defect's charge seems to go from +2 to 0. (+2/0) isn't settled: at a charge of +1, not every starting structure settled in the search for a distortion that traps its electron. Whatever that state's energy, the charges +2 and 0 cross 0.44 eV above the valence-band top and 0.02 eV below the conduction-band bottom. The charge of 0 may not be stable at all, since the state at a charge of +1 may lie lower. No negative state was found to be stable in the gap.", "Counting from the valence-band top, the study from r²SCAN+rVV10's energies, in the same gap, has (+2/0) at 0.23 eV.", "At a charge of +2, its 3 nearest Sb (at first 3.00 Å away) move about 0.25 Å outwards. At a charge of 0, its 3 nearest Sb (at first 3.00 Å away) move about 0.05 Å inwards.", "No run was made at a negative charge, since the search stops where PBEsol shows no level of the defect's own for more electrons, so such a state isn't ruled out. Not every starting structure settled in the search for a distortion that traps an electron at a charge of +2, so a lower state at a charge of +1 may have been missed.", "These further numbers aren't settled. By HSE06's own states, at +2, +1 and 0, (+2/+1) lies 0.08 eV inside the conduction band."]}, "run_times": {"this_property": ["Our DFT code, r²SCAN single point, 2 runs (7 atoms): 8 s (49 k-points) and 12 s (196 k-points) on 4 vCPUs (Intel Xeon).", "Our DFT code, r²SCAN single point with band energies, 2 runs (7 atoms, 98 k-points): 5 s (bands at 54 k-points) and 11 s (bands at 90 k-points) on 16 vCPUs.", "Our DFT code, r²SCAN single point with band energies, 2 runs (7 atoms): 4 s (100 k-points, bands at 4 k-points) and 6 s (98 k-points, bands at 29 k-points) on 4 vCPUs (Intel Xeon 6975P-C).", "Our DFT code, HSE06 single point with band energies (7 atoms, 100 k-points, bands at 7 k-points): 2.6 min on 16 vCPUs (Intel Xeon).", "Our DFT code, r²SCAN DFPT permittivity and Born charges with their ground state (7 atoms, 49 k-points): 18 min on 4 vCPUs (AMD EPYC 7R43).", "Our DFT code, r²SCAN DFPT Γ-point phonons with their ground state (7 atoms, 49 k-points): 5.8 min on 16 vCPUs (Intel Xeon).", "pydefect, finite-size charge corrections, 9 runs: 2 to 4 s each on 4 vCPUs, summing to 24 s.", "Its runs, timed or not, include those on the perfect crystal, and the semilocal search for the defect's structures."]}}